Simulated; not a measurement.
{"formula": "SrCaZnF6", "space_group": "P-31c", "property": "electronic permittivity and Born charges", "method": {"name": "HSE06 perturbation theory, with the ions held, on the structure from r²SCAN", "program": "dft", "known_error": "In our tests of HSE06 on 19 crystals without moments, the electronic permittivity was typically 2% from the measured one, and at worst 35% too low."}, "notes": ["The indices and the reflectance, at normal incidence, hold well below the gap and above the vibrations, and the polarisability is by Clausius and Mossotti's relation. A single permittivity is a mean over directions, and the single index and the reflectance follow from the mean electronic permittivity. The principal indices are listed lowest first, and the birefringence is their spread.", "Tensors have x along a and y in the plane of a and b, and a Born tensor is that of the atom at its site's listed position, with a row for each direction of the field.", "The structure's stability wasn't tested in HSE06.", "The remaining notes are on the crystal's structure and ground state.", "The gap of a halide in r²SCAN is typically 25 to 35% too narrow, by our tests."], "structure": {"cell": {"a": 5.608, "c": 10.222}, "sites": [["Sr", "2b", 0, 0, 0], ["Ca", "2c", "1/3", "2/3", 0.25], ["Zn", "2d", "2/3", "1/3", 0.25], ["F", "12i", 0.028, 0.3667, 0.6395]], "relaxed_in": "r²SCAN", "starting_structure": "a calculated one from the Alexandria database"}, "values": {"electronic_permittivity": 2.03, "refractive_index": 1.42, "principal_refractive_indices": [1.408, 1.431, 1.431], "birefringence": 0.023, "reflectance_below_the_gap": 0.031, "electronic_polarisability_Å3_per_formula_unit": 8.47, "electronic_permittivity_tensor": [[2.05, 0, 0], [0, 2.05, 0], [0, 0, 1.98]], "born_charges_e": [{"site": "Sr", "mean": 2.44, "tensor": [[2.38, -0.02, 0], [0.02, 2.38, 0], [0, 0, 2.55]]}, {"site": "Ca", "mean": 2.27, "tensor": [[2.43, 0, 0], [0, 2.43, 0], [0, 0, 1.95]]}, {"site": "Zn", "mean": 2.18, "tensor": [[2.26, 0, 0], [0, 2.26, 0], [0, 0, 2.0]]}, {"site": "F", "mean": -1.15, "tensor": [[-1.17, -0.06, 0.13], [-0.05, -1.19, -0.33], [0.13, -0.33, -1.08]]}]}, "ground_state": {"method": "r²SCAN", "program": "dft", "energy_above_hull_meV_per_atom": 72, "magnetic_order": "none"}, "run_times": {"this_property": ["HSE06 single point (18 atoms, 12 k-points): 10 s on 16 vCPUs (AMD EPYC).", "HSE06 DFPT permittivity and Born charges with their ground state (18 atoms, 12 k-points, further k-points of its own for the field's response): 43 s on 16 vCPUs (AMD EPYC).", "Together these used 14 vCPU-minutes."]}}